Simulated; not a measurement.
{"formula": "Bi6GeSe10", "space_group": "R-3m", "property": "refractive index and optical absorption", "method": {"name": "r²SCAN with spin–orbit coupling, by independent particles, with the shift that would give HSE06's gap without the coupling, and without excitons, local fields or phonons", "program": "dft"}, "notes": ["Optical spectrum by independent particles, in the DFT code with r²SCAN and spin–orbit coupling, on the structure that r²SCAN+rVV10 relaxed, without excitons, local fields or phonons. Each transition is smeared by 0.1 eV, which limits how well an onset is placed.", "The remaining notes are on the crystal's structure and ground state.", "The ground state's band edges weren't searched for again with spin–orbit coupling, so its gap with that may be too wide. The ground state's two gaps alone don't show whether spin–orbit coupling has inverted the bands.", "Without spin–orbit coupling, the gap in r²SCAN+rVV10 of a compound of Pb, Bi or Po can be far wider than the real one, as it is in PbTe and Bi₂Te₃.", "With spin–orbit coupling a gap in r²SCAN+rVV10 is usually too narrow, unless the bands are inverted, so it needn't be nearer the real one than the gap without."], "caution": "Some of these results are doubtful; see the notes after them.", "structure": {"cell": {"a": 4.123, "c": 97.744}, "sites": [["Ge", "3a", 0, 0, 0], ["Bi", "6c", 0, 0, 0.2367], ["Bi", "6c", 0, 0, 0.2974], ["Bi", "6c", 0, 0, 0.4697], ["Se", "6c", 0, 0, 0.0519], ["Se", "6c", 0, 0, 0.1165], ["Se", "6c", 0, 0, 0.181], ["Se", "6c", 0, 0, 0.3492], ["Se", "6c", 0, 0, 0.4139]], "relaxed_in": "r²SCAN+rVV10", "starting_structure": "a guess, made by putting other elements into a known structure and scaling its cell"}, "values": {"refractive_index_at_589_nm": null, "onset_of_direct_absorption_at_1_per_μm_eV": null}, "ground_state": {"method": "r²SCAN+rVV10", "program": "dft", "energy_above_hull_meV_per_atom": 12, "magnetic_order": "none"}, "notes_on_the_results": {"notes": ["Since the unshifted direct gap with the coupling is so narrow, none of the figures in these notes is given as a value.", "Every transition is moved up by 0.17 eV, which without the coupling would make the least direct gap 0.84 eV, as in HSE06. The coupling narrows r²SCAN's least direct gap by 0.59 eV, to 0.07 eV, which the shift makes 0.25 eV. It narrows r²SCAN's band gap by 0.59 eV, and the same change turns the 0.84 eV in HSE06 into 0.25 eV.", "Averaged over polarisations, absorption reaches 1 per μm (10⁴ cm⁻¹) at 0.25 eV, which is at the band gap of 0.25 eV, and 10 per μm at 1.19 eV. At 589 nm (2.10 eV) it is 56 per μm.", "All polarisations reach 1 per μm together, at 0.25 eV.", "Up to 7 eV, the mean ε₂ has a peak of 30 at 2.2 eV.", "With the ions held, the mean permittivity is 27.39 in the static limit, for a long-wave index of 5.23 and a birefringence of 0.805. At 589 nm the mean refractive index is 5.44 (5.39 across c and 5.57 along c), with a birefringence of 0.181. That photon's energy lies above the direct gap, so the index there is the real part of a complex one, and can change fast with the wavelength. The mean index doesn't rise from 656 nm to 486, where it is 5.40 and 4.46, so it has no Abbe number.", "Sunlight (AM1.5G) offers 69.0 mA/cm² above the band gap of 0.25 eV, of which a film 500 nm thick on a mirror, with no reflection at its front, absorbs 66.5. With only the radiative loss of a perfect absorber with that gap, the film's efficiency would be 2.8%.", "Without the coupling, by the same functional and shift, absorption would reach 1 per μm at 1.33 eV, which is 0.49 eV above its band gap of 0.84 eV; the spread between polarisations would be 0.25 eV; at 589 nm the absorption would be 29 per μm and the index 5.77; the film's efficiency would be 20.4%.", "Local fields would lower the index and the absorption most for light polarised perpendicular to its layers. The shift exceeds the unshifted direct gap with the coupling, so the strength of the absorption near the edge is uncertain. With the coupling the unshifted direct gap is under 0.15 eV. In this sum one k-point at so narrow a gap stands for its whole cell of the mesh, or is missed, so the absorption near the edge and the permittivity can be out several times over."], "on_the_method": {"known_error": "Our tests don't cover a spectrum that fails its checks."}}, "run_times": {"this_property": ["r²SCAN single point, 2 runs (17 atoms): 14 s (49 k-points) and 22 s (100 k-points) on 4 vCPUs (AMD EPYC).", "r²SCAN single point with band energies (17 atoms, 64 k-points, bands at 48 k-points): 14 s on 16 vCPUs (AMD EPYC).", "r²SCAN single point with band energies (17 atoms, 64 k-points, bands at 3 k-points): 16 s on 4 vCPUs (AMD EPYC).", "HSE06 single point with band energies (17 atoms, 49 k-points, bands at 6 k-points): 88 s on 16 vCPUs (AMD EPYC).", "r²SCAN+SOC single point with band energies (17 atoms, 49 k-points, with a search for the band edges over many further k-points): 37 s on 16 vCPUs (AMD EPYC).", "r²SCAN+SOC ground state and band symmetries (17 atoms, 6×6×6 k-mesh): 4.5 min on 16 vCPUs (AMD EPYC).", "r²SCAN+SOC single point with independent-particle optics (17 atoms, 121 k-points, 968-point k-mesh for the optics, 170 empty bands): 84 min on 16 vCPUs (AMD EPYC).", "r²SCAN single point with independent-particle optics (17 atoms, 121 k-points, 968-point k-mesh for the optics, 85 empty bands): 3.0 min on 16 vCPUs (AMD EPYC).", "r²SCAN single point with independent-particle optics (17 atoms, 100 k-points, 85 empty bands): 20 min on 4 vCPUs (AMD EPYC).", "Together these used 26 vCPU-hours."]}}